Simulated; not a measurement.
{"formula": "Fe3Co4Zn", "space_group": "P4/mmm", "property": "magnetic ground state among collinear orders", "method": {"name": "r²SCAN", "program": "dft", "known_error": "On metals of V to Ni other than oxides and halides in our tests, it told rightly whether a magnet has a net moment or is an antiferromagnet in 82 of 96, made strong magnets' net moments 14% too large on average, and gave moments to 13 of 22 that have no magnetic order. Its competing phases and elements may have used any of our builds. Put on one zero, their energies agreed within 0.13 meV per atom in nine of ten, but about one magnetic run in fifty ended in another state."}, "notes": ["The moments are spins alone, and a site's is that within a sphere whose radius is about 0.4 of its atom's shortest bond.", "A label such as Fe1 counts that element's sites, in the structure's order.", "Moments that are too large can reverse the polarisation's sign, as they do in iron.", "r²SCAN puts the magnetic metals Cr, Fe and Co too low in energy beside many of their compounds, so one that has been made can seem unstable, most of all where that element is among its competing phases.", "In our tests r²SCAN made most magnetic metals' net moments too large, a few by over half. A weak moment can be several times too large, and even a large one may not be real."], "caution": "Some of these results are doubtful; see the notes after them.", "structure": {"cell": {"a": 4, "c": 5.669}, "sites": [["Fe", "1a", 0, 0, 0], ["Fe", "1b", 0, 0, 0.5], ["Fe", "1c", 0.5, 0.5, 0], ["Co", "4i", 0, 0.5, 0.2423], ["Zn", "1d", 0.5, 0.5, 0.5]], "relaxed_in": "r²SCAN", "starting_structure": "a calculated one from the Alexandria database"}, "values": {"magnetic_order": "ferromagnetic", "kind_of_order_is_decided_in_this_method": true, "net_moment_μB_per_formula_unit": 14.6, "magnetisation_T": 1.88, "site_moments_μB": {"Fe1": 2.98, "Fe2": 2.96, "Fe3": 2.93, "Co": 1.7, "Zn": -0.09}, "spin_polarisation_at_fermi_level_percent": -52, "list_of_orders": [{"order": "parallel spins", "energy_meV_per_magnetic_atom": 0}, {"order": "spins opposed in none of the Co–Fe1 pairs at 2.43 Å, none of the Co–Fe3 pairs at 2.43 Å, all of the Co–Fe2 pairs at 2.48 Å and none of the Co–Co pairs at 2.75 Å", "energy_meV_per_magnetic_atom": 231}, {"order": "spins opposed in none of the Co–Fe1 pairs at 2.43 Å, all of the Co–Fe3 pairs at 2.43 Å, none of the Co–Fe2 pairs at 2.48 Å and none of the Co–Co pairs at 2.75 Å (1.1 to 3.0 μB on Fe)", "energy_meV_per_magnetic_atom": 253}, {"order": "spins opposed in all of the Co–Fe1 pairs at 2.43 Å, none of the Co–Fe3 pairs at 2.43 Å, all of the Co–Fe2 pairs at 2.48 Å and none of the Co–Co pairs at 2.75 Å (1.3 μB on Co)", "energy_meV_per_magnetic_atom": 489}]}, "ground_state": {"method": "r²SCAN", "program": "dft", "energy_above_hull_meV_per_atom": 29}, "notes_on_the_results": {"notes": ["By their coarse meshes of k-points, the list's energies can be several meV off.", "The polarisation is averaged over about 0.1 eV, and is negative since it favours the minority spin.", "Another structure of this formula, one from our own calculations in space group R-3m, lies 8 meV per atom below the crystal.", "This is the lowest state found from 17 collinear starts. The list's distances and energies, per Fe or Co atom, are from rougher runs with fewer k-points, on the structure relaxed from parallel spins. With the two compared states relaxed and with the full k-points, the best other state lies 230 meV per Fe or Co atom higher. The list leaves out further states, from +266 up."]}}